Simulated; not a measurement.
{"material": "amorphous Si₆₈Zn₃₂ oxide", "family": "silicate glasses and oxynitrides", "design": {"base": "Si", "second": "Zn", "second_percent": 32, "third": null, "third_percent": 0, "fourth": null, "fourth_percent": 0, "nitrogen": 0}, "nominal_atomic_percent": {"O": 62.69, "Si": 25.37, "Zn": 11.94}, "method": "One cell of this glass, which learned potentials quenched from the melt and DFT then relaxed. One cell's values scatter about the glass's. Springs kept the hot anions from pairing. So fast a quench leaves more disorder than a real glass has, and the composition may really crystallise or unmix. VASP then calculated the cells in r²SCAN+rVV10 at one k-point, without spin. A learned potential proposes how the ions follow a strain or a field, and directions in which it slides are pinned. That can leave one cell's modulus a fifth too high. The moduli are Voigt's averages, an upper bound. Neighbours are counted within 1.32 times the cation's usual distance to its three nearest anions, and their means are over the cations. The mean bond length averages each kind of bond's median. The formation energy is from the elements' crystals and molecules, with no correction. The electrons' responses are plain r²SCAN's. The spectrum is of independent electrons on a finer mesh, with the empty bands raised by HSE06's shift. Tauc's line is fitted where α is 30,000 to 200,000 per cm, and no gap is given where it ends well below the cells' lowest transitions. The index is at 633 nm, from ε∞ in a finite field, with that spectrum's dispersion.", "check_against_measurements": {"summary": "Against measurements on dense films and bulk glasses of oxides and oxynitrides, this method's mean error, and its root-mean-square error in a change, were: density 1% low and 5% (45 cases); Young's modulus 18% low and 21% (29 cases); index 1% high and 3% (34 cases); dielectric constant κ 3% low and 37% (76 cases); Tauc gap 13% low and 23% (31 cases, and 1 with no value). Over amorphous materials of all sorts, they were 1% high and 2% for 50 bond lengths, and 1% high and 13% for 53 coordination numbers. No formation energy or thermal conductivity was compared.", "properties": {"density": {"bar": "met", "least_change_taken_as_resolved": "12%"}, "Young's modulus": {"bar": "missed, with an error in a change of 21% (23% among films), against a bar of 11% and 64% for predicting no change", "least_change_taken_as_resolved": "26%"}, "refractive index": {"bar": "missed, with an error in a change of 4.1% among films, against a bar of 3.5% and 19% for predicting no change", "least_change_taken_as_resolved": "7%"}, "dielectric constant κ": {"bar": "missed, with an error in a change of 37% (45% among films), against a bar of 15% and 90% for predicting no change", "least_change_taken_as_resolved": "57%"}, "Tauc gap": {"bar": "missed, with an error in a change of 23%, against a bar of 9% and 39% for predicting no change", "least_change_taken_as_resolved": "26%"}, "mean bond length": {"bar": "missed, with an error in a change of 2.7% among films, against a bar of 2% and 22% for predicting no change", "least_change_taken_as_resolved": "4%"}, "mean coordination number": {"bar": "missed, with an error in a change of 13% (15% among films), against a bar of 10% and 69% for predicting no change", "least_change_taken_as_resolved": "17%"}}}, "atoms_in_the_cell": {"O": 64, "Si": 26, "Zn": 12}, "density_g_per_cm3": 3.064, "youngs_modulus_gpa": 65.777, "mean_coordination": 3.947, "mean_bond_length_angstrom": 1.726, "formation_energy_ev_per_atom": -2.601, "static_dielectric_constant": 5.892, "refractive_index": 1.587, "tauc_gap_ev": 4.836, "bulk_modulus_gpa": 38.564, "shear_modulus_gpa": 27.053, "electronic_dielectric_constant": 2.481, "hse06_gap_between_levels_at_gamma_ev": 4.92, "failures": [], "structure_from_the_learned_potential": {"cubic_cell_side_angstrom": 11.249, "positions_angstrom": {"O": [[6.859, 9.122, 8.325], [7.708, 4.507, 6.858], [6.74, 7.336, 0.052], [11.213, 9.506, 3.298], [10.431, 5.698, 0.704], [3.266, 1.452, 1.273], [2.863, 6.907, 8.46], [9.995, 2.192, 0.258], [0.884, 7.524, 6.402], [4.418, 9.11, 9.117], [7.135, 5.95, 4.757], [1.486, 2.459, 7.222], [4.433, 1.772, 3.567], [5.027, 2.48, 7.481], [7.505, 2.137, 8.156], [10.834, 4.172, 9.987], [8.135, 7.138, 7.001], [8.636, 2.291, 5.515], [3.037, 3.308, 5.206], [8.14, 5.816, 2.006], [10.138, 4.16, 2.942], [1.056, 0.683, 3.437], [2.204, 8.567, 10.35], [6.106, 4.815, 10.941], [5.215, 4.197, 3.85], [1.277, 7.357, 3.585], [0.124, 0.212, 7.619], [3.449, 7.381, 1.22], [0.624, 1.847, 9.617], [5.753, 0.22, 8.874], [10.408, 11.119, 5.182], [5.629, 2.536, 1.322], [3.324, 8.227, 5.77], [5.06, 9.538, 4.252], [7.385, 10.741, 3.93], [8.788, 0.256, 7.089], [9.709, 5.616, 5.569], [0.873, 8.036, 1.151], [1.507, 10.049, 5.355], [8.686, 11.048, 0.76], [10.106, 2.496, 7.702], [1.734, 5.028, 6.667], [2.797, 9.883, 1.359], [11.041, 11.068, 0.907], [5.727, 7.82, 6.427], [10.142, 9.171, 7.058], [8.508, 5.685, 10.114], [4.897, 10.204, 6.781], [4.906, 5.375, 6.038], [0.412, 3.354, 4.983], [2.115, 9.333, 7.832], [10.286, 6.822, 3.06], [2.865, 3.681, 2.602], [9.921, 9.485, 10.178], [6.341, 6.519, 8.824], [6.537, 8.8, 2.25], [9.739, 8.656, 1.496], [9.716, 1.402, 2.746], [10.817, 6.623, 9.291], [5.715, 2.434, 10.03], [1.181, 2.997, 0.679], [5.437, 11.138, 2.105], [3.725, 3.751, 0.046], [4.802, 6.769, 3.675]], "Si": [[2.938, 8.467, 8.943], [10.108, 5.589, 10.367], [3.894, 3.266, 3.856], [4.811, 8.979, 5.725], [1.855, 8.808, 6.318], [6.181, 10.089, 3.162], [0.463, 10.666, 4.282], [0.282, 1.757, 8.03], [6.763, 7.633, 7.69], [2.746, 3.033, 1.105], [5.489, 10.021, 8.29], [5.344, 3.423, 11.206], [10.171, 10.716, 6.804], [5.545, 5.653, 4.541], [2.359, 8.506, 0.707], [8.162, 5.802, 6.045], [1.647, 3.53, 6.018], [8.702, 1.892, 7.115], [9.684, 5.515, 2.175], [9.775, 0.912, 1.226], [5.962, 1.798, 8.574], [4.783, 1.331, 2.046], [6.935, 6.081, 10.319], [0.025, 2.824, 10.747], [0.033, 8.053, 2.536], [9.849, 9.878, 0.429]], "Zn": [[0.951, 6.259, 8.001], [0.07, 2.493, 3.263], [1.667, 0.026, 1.691], [3.419, 6.153, 6.801], [8.654, 0.749, 4.28], [0.013, 6.598, 4.938], [8.011, 7.685, 1.665], [3.051, 7.099, 3.193], [9.692, 3.801, 4.896], [5.934, 3.958, 6.896], [10.168, 8.393, 8.73], [5.286, 7.748, 1.25]]}}, "structure_relaxed_by_dft": {"cubic_cell_side_angstrom": 11.122, "positions_angstrom": {"O": [[6.844, 9.055, 8.279], [7.607, 4.476, 6.85], [6.612, 7.249, 0.081], [11.022, 9.44, 3.27], [10.285, 5.632, 0.719], [3.148, 1.415, 1.197], [2.882, 6.85, 8.444], [9.77, 2.172, 0.202], [0.917, 7.429, 6.409], [4.414, 9.033, 9.111], [7.138, 5.935, 4.726], [1.58, 2.337, 7.163], [4.496, 1.735, 3.384], [5.275, 2.086, 6.916], [7.498, 2.189, 8.27], [10.729, 4.14, 9.87], [8.117, 7.081, 7.016], [8.521, 2.33, 5.536], [3.125, 3.207, 5.166], [7.974, 5.675, 1.998], [10.037, 4.105, 2.957], [1.069, 0.709, 3.364], [2.167, 8.564, 10.293], [5.999, 4.741, 10.786], [5.282, 4.119, 3.793], [1.218, 7.312, 3.584], [0.123, 0.154, 7.614], [3.371, 7.193, 1.219], [0.687, 1.82, 9.582], [5.744, 0.263, 8.92], [10.306, 11.116, 5.143], [5.524, 2.364, 0.959], [3.318, 8.153, 5.727], [4.963, 9.514, 4.209], [7.281, 10.7, 3.854], [8.669, 0.286, 7.077], [9.675, 5.543, 5.621], [0.814, 7.893, 1.141], [1.492, 9.959, 5.3], [8.494, 10.905, 0.717], [10.076, 2.486, 7.654], [1.832, 4.915, 6.676], [2.739, 9.686, 1.538], [10.858, 10.941, 0.816], [5.727, 7.783, 6.326], [10.005, 9.059, 6.839], [8.389, 5.641, 9.979], [4.876, 10.142, 6.783], [4.885, 5.33, 5.928], [0.5, 3.293, 4.941], [2.145, 9.286, 7.779], [10.089, 6.757, 3.065], [2.864, 3.639, 2.606], [9.679, 9.3, 9.988], [6.21, 6.47, 8.715], [6.485, 8.636, 2.319], [9.599, 8.557, 1.463], [9.584, 1.389, 2.706], [10.705, 6.567, 9.183], [5.19, 2.692, 9.455], [1.048, 2.961, 0.803], [5.366, 10.932, 1.941], [3.536, 3.781, 0.029], [4.788, 6.671, 3.53]], "Si": [[2.93, 8.416, 8.91], [9.983, 5.548, 10.251], [3.947, 3.193, 3.794], [4.779, 8.957, 5.688], [1.85, 8.738, 6.282], [6.102, 9.99, 3.1], [0.454, 10.596, 4.231], [0.354, 1.699, 7.989], [6.706, 7.58, 7.626], [2.642, 3.01, 1.119], [5.475, 9.95, 8.294], [5.121, 3.408, 10.871], [10.04, 10.622, 6.728], [5.562, 5.61, 4.451], [2.317, 8.359, 0.762], [8.121, 5.75, 6.048], [1.734, 3.44, 5.98], [8.623, 1.929, 7.139], [9.528, 5.431, 2.181], [9.578, 0.897, 1.189], [5.912, 1.771, 8.342], [4.717, 1.249, 1.851], [6.813, 6.018, 10.195], [11.1, 2.792, 10.655], [11.076, 7.984, 2.509], [9.661, 9.75, 0.352]], "Zn": [[0.997, 6.132, 7.973], [0.106, 2.491, 3.177], [1.591, 11.113, 1.605], [3.46, 6.126, 6.78], [8.52, 0.828, 4.28], [0.0, 6.58, 4.931], [7.916, 7.561, 1.636], [2.987, 7.04, 3.207], [9.683, 3.746, 4.919], [5.889, 3.782, 6.571], [9.936, 8.237, 8.498], [5.223, 7.495, 1.422]]}}, "run_times": ["melt and quench on the learned potential PET-MAD-S 1.6, 6 runs (99 to 102 atoms): 4,027 to 5,219 s each on 4 vCPUs (Intel Xeon).", "r²SCAN+rVV10 relaxation in VASP, 6 runs (99 to 102 atoms): 833 to 2,938 s each on 16 vCPUs (AMD EPYC).", "r²SCAN response to a field in VASP, 4 runs (99 to 102 atoms): 897 to 1,929 s each on 16 vCPUs (AMD EPYC, Intel Xeon).", "r²SCAN response to a field in VASP (again, by damped steps, as the Born charges had missed their sum rule) (99 atoms): 2,014 s on 16 vCPUs (AMD EPYC).", "r²SCAN+rVV10 force constants in VASP, 4 runs (99 to 102 atoms): 968 to 1,278 s each on 16 vCPUs (AMD EPYC).", "r²SCAN+rVV10 elastic constants in VASP, 6 runs (99 to 102 atoms): 1,545 to 2,628 s each on 16 vCPUs (AMD EPYC, Intel Xeon).", "HSE06 levels in VASP, 4 runs (99 to 102 atoms): 170 to 263 s each on 16 vCPUs (AMD EPYC, Intel Xeon).", "r²SCAN optical spectrum in VASP, 4 runs (99 to 102 atoms): 448 to 886 s each on 16 vCPUs (AMD EPYC, Intel Xeon)."]}